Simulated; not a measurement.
{"formula": "SrMnN2", "space_group": "P2_1/c", "property": "electronic permittivity and Born charges", "method": {"name": "HSE06 perturbation theory, with the ions held, on the structure from r²SCAN, in its magnetic order", "program": "dft", "known_error": "In our tests of HSE06 on 15 magnetic insulators, beside four in which it gave no value or didn't finish, the electronic permittivity was typically 6% from the measured one, and no crystal's mean error was much over 10%, except in two compounds of Eu, whose values were 20 and 51% too high."}, "notes": ["The indices and the reflectance, at normal incidence, hold well below the gap and above the vibrations, and the polarisability is by Clausius and Mossotti's relation. A single permittivity is a mean over directions, and the single index and the reflectance follow from the mean electronic permittivity. The principal indices are listed lowest first, and the birefringence is their spread.", "Tensors have x along a and y in the plane of a and b, and a Born tensor is that of the atom at its site's listed position, with a row for each direction of the field. An element's sites are numbered in the structure's order.", "The structure's stability wasn't tested in HSE06.", "The remaining notes are on the crystal's structure and ground state.", "r²SCAN can choose the wrong magnetic order, or give one to a crystal that really has none."], "caution": "Some of these results are doubtful; see the notes after them.", "structure": {"cell": {"a": 6.028, "b": 7.492, "c": 5.522, "beta": 112.24}, "sites": [["Sr", "4e", 0.1597, 0.081, 0.3262], ["Mn", "4e", 0.3835, 0.6407, 0.4317], ["N", "4e", 0.2875, 0.0915, 0.9218], ["N", "4e", 0.2475, 0.712, 0.0885]], "relaxed_in": "r²SCAN", "starting_structure": "a calculated one from the Materials Project"}, "values": {"electronic_permittivity": 10.3, "refractive_index": 3.21, "principal_refractive_indices": [2.463, 3.274, 3.748], "birefringence": 1.286, "reflectance_below_the_gap": 0.275, "electronic_polarisability_Å3_per_formula_unit": 10.4, "electronic_permittivity_tensor": [[8.04, 0, -3.45], [0, 10.7, 0], [-3.45, 0, 12.1]], "born_charges_e": [{"site": "Sr", "mean": 2.64, "tensor": [[2.94, -0.29, 0.22], [-0.11, 2.81, 0.01], [-0.07, 0.23, 2.17]]}, {"site": "Mn", "mean": 2.61, "tensor": [[2.31, -1.73, -0.68], [-0.67, 2.94, 0.17], [-1.72, 2.22, 2.58]]}, {"site": "N1", "mean": -2.82, "tensor": [[-2.55, 0.04, -0.17], [-0.64, -4.15, -0.37], [-0.04, 0.54, -1.77]]}, {"site": "N2", "mean": -2.42, "tensor": [[-2.7, -1.18, 0.63], [-0.48, -1.6, -0.31], [1.83, 1.36, -2.97]]}]}, "ground_state": {"method": "r²SCAN", "program": "dft", "energy_above_hull_meV_per_atom": 31, "magnetic_order": "antiferromagnetic"}, "notes_on_the_results": {"notes": ["Where the gap without exact exchange is narrow or closed, as it is here, HSE06's electronic permittivity can be far off.", "The remaining notes are on the crystal's structure and ground state.", "Calculated moments can open a gap as narrow as this crystal's in one that is really a metal, as r²SCAN's do in TaSe₂, though a real gap may also be wider."]}, "run_times": {"this_property": ["HSE06 single point (16 atoms, 40 k-points, spin-polarised): 64 s on 16 vCPUs (AMD EPYC).", "HSE06 DFPT permittivity and Born charges with their ground state (16 atoms, 40 k-points, further k-points of its own for the field's response, spin-polarised): 11 min on 32 vCPUs (AMD EPYC).", "Together these used 6.1 vCPU-hours."]}}